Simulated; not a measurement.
{"material": "amorphous SiO₂/largely crystalline HfO₂ with an oxide layer of 75% Tm and 25% In", "family": "dipole layers between amorphous silica and largely crystalline hafnia", "design": {"dopant": "Tm", "codopant": "In", "share": 25}, "added_cations_1e14_per_cm2": {"In": 1.81, "Tm": 5.44}, "method": "Learned potentials made this structure. NEP89 quenched the two films, and PET-MAD relaxed them, and then, with every mass set to 25 u, melted the middle of the stack at 5000 K, held it at 3200 K for 4.5 ps, cooled it to 1400 K in 9 ps and then to 100 K, and relaxed it. r²SCAN in our DFT code at 500 eV (PAW, Γ point, dipole correction) then relaxed it for up to 12 steps, towards 0.12 eV/Å. Atoms tagged 0 stayed where the potentials put them, and those tagged 2 moved as one body. The undoped stacks' and crystalline oxides' values were calculated beforehand in our DFT code, with the same PAW files. A threshold shift is the vacuum step of a blank, which is the same stack with a layer of HfO₂, less this stack's. The learned potential is poor for open 4f shells, so it melted Lu in place of Tm, and only the DFT relaxation tells the two apart. There Tm is trivalent, with its 4f electrons held in the core, so their levels are left out of the gap.", "check_against_measurements": "This method missed its check: for six elements, differences between mean shifts were 0.32 V off, where 0.25 was allowed and predicting no change gives 0.44. That supports a large change's direction, and not its size. The other quantities are unchecked. No measured shift was compared for In. No measured shift was compared for Tm.", "limits": "There is no silicon channel, gate metal or fixed charge, and the layer was put at the interface by hand. The potentials have no explicit long-range electrostatics. PET-MAD's energies favour large dipoles more than r²SCAN's do, so it probably exaggerates differences between layers. The slab's free faces can set its gap. The melt's height is fixed by an assumed volume for each oxide, which the added thickness mostly repeats.", "note": "This is one small glass. Its step scatters from glass to glass by 0.6 to 1.2 V, depending on the layer, so only the mean of many is a prediction. A state's shares are as our DFT code divides it among the atoms, and another division would give other shares.", "caution": "Some of these results are doubtful; see the notes after them.", "zero_of_the_shifts": "The blank only adds HfO₂ to HfO₂, which should shift nothing, yet its vacuum step lies 0.26 ± 0.05 V from that of the stack with no layer, for an unknown cause. So the zero of these shifts is unsure by about that much, and those from the blank were mostly more negative than the measured ones. This layer's mean shift is negative from the blank and positive from the stack with no layer, so the calculation doesn't show which way it moves a threshold.", "threshold_shift_of_all_cells_V": {"mean": -0.171, "standard_error": 0.075, "cells": 128, "mean_from_the_stack_with_no_layer": 0.094}, "r2SCAN": {"vacuum_step_hafnia_less_silica_eV": -2.529, "slab_gap_eV": 3.708, "highest_filled_state_shares": {"O": 0.94, "Si": 0.01, "Hf": 0.03, "Tm": 0.01, "In": 0.0}, "lowest_empty_state_shares": {"O": 0.55, "Si": 0.03, "Hf": 0.06, "Tm": 0.04, "In": 0.32}, "threshold_shift_V": 1.114, "largest_force_left_eV_per_angstrom": 0.06, "dopants": {"In": {"effective_coordination_number": 4.01, "oxygen_bond_angstrom": 2.111, "share_of_its_oxygens_on_Si": 0.57, "share_of_its_oxygens_on_Hf": 0.43}, "Tm": {"effective_coordination_number": 5.52, "oxygen_bond_angstrom": 2.229, "share_of_its_oxygens_on_Si": 0.19, "share_of_its_oxygens_on_Hf": 0.78}}, "Si_O_Si_bridges": 43, "oxygens_on_one_Si": 10, "O_O_bonds": 0}, "structure_from_the_learned_potentials": {"cell_angstrom": [10.5, 10.5, 29.0], "elements": "O O O O O Si Si O Si Si Si O Si Si O O O Si O Si Si O O Si Si Si O O O O O Si O O O O O O O O Si O O O Si O O O O O O O O Si O O O Si Si O Si Si Si O Si O Si O O O O O Hf O O O Hf O Hf O O O O O O O Hf O O O Hf Hf O O O O Hf O O O O O O Hf Hf O Hf O Hf O O Hf O O Hf Hf O O Hf O Hf O Hf O Hf O Hf O O Hf O Hf O O Hf O O O O O O O Hf Hf O Tm O In O O O Tm O O Tm Tm Tm O O O Tm In O O", "tags": "10101100000011110010110100110001001100111010000101011100101101001011011021122222121211221221222121211111111222211122211221121112221212122121121111111111111111111111", "positions_angstrom": [[9.169, 9.438, 12.574], [6.463, 9.793, 5.234], [10.319, 7.228, 13.548], [7.145, 3.904, 5.615], [8.849, 7.173, 11.318], [9.426, 0.888, 9.115], [5.062, 9.721, 6.072], [4.737, 3.018, 6.158], [2.286, 0.317, 6.152], [1.471, 7.931, 7.421], [6.609, 5.971, 8.507], [3.157, 4.156, 7.888], [2.371, 7.242, 10.259], [9.051, 7.837, 12.781], [1.439, 7.912, 9.077], [1.025, 0.276, 12.852], [5.326, 6.929, 8.133], [5.747, 4.28, 6.35], [1.682, 7.218, 11.732], [3.699, 2.698, 7.348], [10.144, 0.186, 12.029], [4.676, 2.722, 11.266], [3.79, 0.089, 5.516], [5.148, 2.305, 12.755], [8.681, 3.822, 6.183], [6.807, 9.943, 8.501], [10.106, 0.016, 10.354], [1.481, 5.181, 13.636], [4.597, 8.189, 5.962], [6.177, 4.528, 7.901], [0.676, 4.201, 8.527], [3.897, 1.919, 10.085], [8.748, 3.639, 7.803], [8.982, 10.395, 5.295], [7.852, 4.95, 12.294], [6.85, 5.939, 10.08], [1.889, 9.407, 6.863], [8.011, 6.479, 7.787], [9.714, 2.352, 9.732], [7.806, 0.623, 9.046], [2.182, 4.235, 9.173], [4.516, 2.015, 8.567], [9.179, 4.009, 18.03], [9.978, 0.842, 7.511], [9.97, 1.032, 5.895], [5.452, 10.163, 7.611], [8.366, 7.775, 5.472], [2.49, 2.822, 9.991], [2.732, 6.909, 7.168], [5.315, 6.298, 13.184], [0.962, 0.732, 5.288], [2.97, 9.738, 15.881], [3.963, 0.322, 10.468], [1.326, 6.71, 13.237], [9.45, 2.54, 5.536], [2.49, 1.681, 7.025], [3.731, 8.153, 10.398], [7.912, 9.303, 5.813], [4.766, 9.385, 10.773], [6.138, 9.293, 9.841], [9.066, 6.73, 6.527], [8.203, 5.734, 10.954], [4.341, 6.862, 6.823], [4.889, 5.607, 5.918], [7.974, 1.786, 13.382], [9.337, 5.275, 5.845], [9.72, 3.795, 9.059], [8.095, 3.132, 14.297], [0.046, 7.358, 6.857], [2.538, 5.631, 9.926], [9.282, 4.924, 10.094], [7.828, 9.237, 7.447], [9.474, 9.418, 22.226], [6.086, 2.498, 16.612], [6.819, 5.622, 19.134], [0.087, 0.668, 21.946], [6.806, 7.668, 23.317], [5.654, 2.418, 23.756], [4.215, 2.416, 22.236], [2.846, 9.41, 23.699], [6.27, 0.307, 18.559], [0.402, 5.919, 23.762], [2.893, 2.733, 15.437], [5.655, 5.922, 23.756], [9.018, 7.652, 18.05], [10.475, 2.491, 16.258], [6.806, 4.169, 23.322], [2.845, 5.913, 23.71], [8.827, 9.455, 19.95], [0.088, 4.166, 21.95], [9.471, 2.418, 22.229], [2.758, 7.534, 19.604], [2.809, 0.667, 21.751], [5.334, 4.166, 21.94], [2.846, 2.409, 23.715], [6.12, 8.01, 18.48], [9.473, 5.918, 22.225], [9.304, 2.364, 20.076], [0.402, 2.416, 23.766], [4.193, 1.277, 13.514], [3.565, 9.411, 20.034], [0.896, 0.425, 18.68], [0.832, 6.33, 16.37], [2.625, 0.774, 19.655], [4.616, 3.717, 15.692], [3.533, 7.631, 17.658], [10.059, 9.474, 18.062], [5.336, 7.664, 21.931], [4.217, 5.914, 22.236], [2.812, 7.654, 21.75], [8.093, 2.422, 23.694], [7.731, 7.492, 19.516], [3.746, 0.839, 18.008], [4.069, 5.958, 19.955], [1.554, 7.664, 23.335], [1.553, 4.163, 23.342], [8.062, 4.168, 21.737], [1.562, 2.551, 19.816], [2.738, 4.202, 19.503], [8.062, 0.672, 21.737], [6.803, 0.669, 23.32], [9.18, 5.917, 20.125], [7.876, 0.806, 19.63], [8.093, 9.419, 23.687], [8.065, 4.185, 19.663], [6.782, 2.611, 19.635], [5.241, 2.134, 18.419], [2.81, 4.156, 21.758], [0.403, 9.416, 23.763], [4.219, 9.415, 22.228], [1.558, 5.883, 19.767], [1.555, 0.664, 23.338], [1.394, 4.109, 17.907], [0.09, 7.669, 21.941], [6.782, 5.355, 13.892], [5.654, 9.418, 23.749], [8.094, 5.922, 23.689], [4.279, 3.984, 17.983], [8.064, 7.666, 21.734], [5.232, 9.275, 12.318], [6.154, 5.297, 15.881], [5.332, 0.668, 21.934], [0.138, 2.453, 18.276], [1.736, 8.161, 16.298], [8.95, 0.853, 17.899], [1.446, 4.369, 15.598], [4.028, 2.396, 20.123], [6.606, 9.385, 13.824], [5.378, 3.629, 13.767], [0.162, 9.332, 16.226], [1.126, 8.184, 18.48], [0.03, 5.962, 18.273], [7.742, 0.598, 14.571], [7.738, 7.544, 13.726], [4.805, 9.45, 17.361], [8.284, 2.137, 16.142], [2.43, 0.761, 14.445], [5.49, 8.639, 15.446], [2.254, 7.644, 14.289], [6.632, 1.689, 12.5], [5.213, 6.082, 17.792], [4.244, 7.15, 14.619], [3.554, 5.444, 15.786], [9.243, 1.494, 12.453]]}, "structure_after_r2SCAN": {"cell_angstrom": [10.5, 10.5, 29.0], "elements": "O O O O O Si Si O Si Si Si O Si Si O O O Si O Si Si O O Si Si Si O O O O O Si O O O O O O O O Si O O O Si O O O O O O O O Si O O O Si Si O Si Si Si O Si O Si O O O O O Hf O O O Hf O Hf O O O O O O O Hf O O O Hf Hf O O O O Hf O O O O O O Hf Hf O Hf O Hf O O Hf O O Hf Hf O O Hf O Hf O Hf O Hf O Hf O O Hf O Hf O O Hf O O O O O O O Hf Hf O Tm O In O O O Tm O O Tm Tm Tm O O O Tm In O O", "tags": "10101100000011110010110100110001001100111010000101011100101101001011011021122222121211221221222121211111111222211122211221121112221212122121121111111111111111111111", "positions_angstrom": [[9.253, 9.591, 12.48], [6.463, 9.793, 5.234], [10.115, 7.243, 13.384], [7.145, 3.904, 5.615], [8.785, 7.416, 11.099], [9.404, 0.936, 9.072], [5.062, 9.721, 6.072], [4.737, 3.018, 6.158], [2.286, 0.317, 6.152], [1.471, 7.931, 7.421], [6.609, 5.971, 8.507], [3.157, 4.156, 7.888], [2.303, 7.214, 10.169], [8.941, 8.018, 12.604], [1.377, 7.922, 9.04], [1.196, 0.325, 12.556], [5.326, 6.929, 8.133], [5.747, 4.28, 6.35], [1.475, 7.266, 11.542], [3.699, 2.698, 7.348], [10.246, 0.261, 11.872], [4.59, 2.683, 11.204], [3.79, 0.089, 5.516], [5.325, 2.363, 12.587], [8.681, 3.822, 6.183], [6.807, 9.943, 8.501], [10.16, 0.049, 10.229], [1.262, 5.182, 13.327], [4.597, 8.189, 5.962], [6.177, 4.528, 7.901], [0.676, 4.201, 8.527], [3.825, 1.877, 10.035], [8.748, 3.639, 7.803], [8.982, 10.395, 5.295], [8.046, 5.226, 12.279], [6.845, 5.938, 10.076], [1.889, 9.407, 6.863], [8.011, 6.479, 7.787], [9.653, 2.395, 9.734], [7.788, 0.634, 9.043], [2.17, 4.217, 9.158], [4.516, 2.015, 8.567], [8.756, 4.103, 17.551], [9.978, 0.842, 7.511], [9.97, 1.032, 5.895], [5.452, 10.163, 7.611], [8.366, 7.775, 5.472], [2.43, 2.78, 9.949], [2.732, 6.909, 7.168], [5.232, 6.346, 12.864], [0.962, 0.732, 5.288], [2.792, 9.796, 15.476], [3.862, 0.281, 10.418], [1.104, 6.722, 13.012], [9.45, 2.54, 5.536], [2.49, 1.681, 7.025], [3.672, 8.099, 10.31], [7.912, 9.303, 5.813], [4.66, 9.346, 10.694], [6.094, 9.325, 9.864], [9.066, 6.73, 6.527], [8.263, 5.9, 10.86], [4.341, 6.862, 6.823], [4.889, 5.607, 5.918], [8.093, 1.943, 13.141], [9.337, 5.275, 5.845], [9.712, 3.836, 9.055], [8.13, 3.319, 13.998], [0.046, 7.358, 6.857], [2.526, 5.611, 9.909], [9.323, 5.036, 10.03], [7.828, 9.237, 7.447], [9.036, 9.578, 21.777], [5.723, 2.652, 16.213], [6.448, 5.788, 18.69], [-0.352, 0.828, 21.498], [6.367, 7.827, 22.868], [5.216, 2.577, 23.307], [3.776, 2.576, 21.788], [2.408, 9.569, 23.25], [5.877, 0.482, 18.156], [-0.036, 6.078, 23.313], [2.73, 2.934, 14.924], [5.216, 6.081, 23.307], [8.634, 7.802, 17.563], [10.22, 2.619, 15.905], [6.368, 4.328, 22.873], [2.406, 6.072, 23.261], [8.444, 9.6, 19.509], [-0.351, 4.326, 21.501], [9.033, 2.578, 21.78], [2.359, 7.676, 19.181], [2.37, 0.826, 21.302], [4.896, 4.326, 21.491], [2.407, 2.568, 23.266], [5.754, 8.183, 18.119], [9.034, 6.078, 21.776], [8.917, 2.523, 19.643], [-0.036, 2.575, 23.317], [4.592, 1.234, 13.484], [3.185, 9.571, 19.595], [0.532, 0.544, 18.252], [0.643, 6.386, 15.966], [2.255, 0.92, 19.207], [4.419, 3.989, 15.246], [3.17, 7.803, 17.295], [9.706, 9.601, 17.543], [4.897, 7.824, 21.482], [3.779, 6.074, 21.787], [2.374, 7.814, 21.302], [7.655, 2.581, 23.245], [7.377, 7.651, 19.068], [3.357, 1.024, 17.556], [3.667, 6.106, 19.544], [1.116, 7.823, 22.886], [1.114, 4.323, 22.893], [7.624, 4.328, 21.288], [1.191, 2.685, 19.416], [2.37, 4.363, 19.065], [7.624, 0.832, 21.288], [6.364, 0.828, 22.871], [8.808, 6.06, 19.67], [7.503, 0.948, 19.173], [7.655, 9.578, 23.238], [7.66, 4.354, 19.208], [6.407, 2.771, 19.178], [4.848, 2.321, 17.979], [2.371, 4.315, 21.309], [-0.035, 9.575, 23.314], [3.781, 9.574, 21.779], [1.168, 6.018, 19.326], [1.116, 0.824, 22.889], [1.02, 4.225, 17.512], [-0.348, 7.828, 21.492], [6.734, 5.586, 13.681], [5.216, 9.578, 23.3], [7.656, 6.081, 23.24], [3.917, 4.174, 17.546], [7.626, 7.825, 21.285], [4.977, 9.182, 12.304], [6.187, 5.324, 15.629], [4.894, 0.828, 21.486], [-0.211, 2.55, 17.913], [1.51, 8.223, 15.898], [8.592, 1.0, 17.458], [1.058, 4.295, 15.233], [3.64, 2.556, 19.684], [6.479, 9.711, 13.698], [5.429, 3.749, 13.477], [-0.08, 9.394, 15.782], [0.718, 8.294, 18.078], [-0.335, 6.118, 17.813], [7.668, 0.831, 14.334], [7.574, 7.827, 13.493], [4.473, 9.614, 17.021], [7.932, 2.563, 15.899], [2.562, 0.881, 14.079], [5.344, 8.797, 15.195], [2.076, 7.698, 13.961], [6.818, 1.882, 12.14], [4.873, 6.286, 17.276], [4.132, 7.596, 13.945], [3.637, 5.806, 15.387], [9.443, 1.609, 12.362]]}, "notes_on_the_results": {"known_limit": "Where our DFT code holds a lanthanide's 4f shell in the core, it uses pslibrary's PAW files with an added f projector. That projector was set by agreement with VASP, so a repeat in VASP isn't wholly independent. "}, "run_times": ["melt and quench of 2 cells with the learned potential PET-MAD, 64 runs (164 atoms): 2,062 to 6,628 s each on 4 vCPUs (AMD EPYC, Intel Xeon).", "r²SCAN relaxation in our DFT code, 128 runs (164 atoms): 166 to 1,168 s each on 16 vCPUs (AMD EPYC, Intel Xeon).", "HSE06 single point in our DFT code, 4 runs (164 atoms): 522 to 1,091 s each on 16 vCPUs (AMD EPYC, Intel Xeon)."]}